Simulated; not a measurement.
{"formula": "LaIrSn3", "space_group": "I4mm", "property": "electric field gradients and quadrupole couplings", "method": {"name": "r²SCAN", "program": "dft", "known_error": "These runs use's own PAW data, which differ from the ground state's."}, "notes": ["The gradients are for atoms at rest. Vzz is the tensor's principal value of largest size. A coupling is the size of eQVzz/h, for the isotope's tabulated quadrupole moment Q (Stone, IAEA, INDC(NDS)-0833, 2021). A site's number counts its element's sites in the structure's order.", "Spin–orbit coupling is left out, which can move the gradients at and beside Ir and Sn. In our tests it moved some heavy elements' by next to nothing, and Bi's in Bi₂Se₃ by over half."], "caution": "Some of these results are doubtful; see the notes after them.", "structure": {"cell": {"a": 4.794, "c": 10.992}, "sites": [["La", "2a", 0, 0, 0], ["Ir", "2a", 0, 0, 0.3304], ["Sn", "2a", 0, 0, 0.5618], ["Sn", "4b", 0, 0.5, 0.2361]], "relaxed_in": "r²SCAN", "starting_structure": "a calculated one from the Alexandria database"}, "values": {"sites": {"La": {"Vzz_1e21_V_per_m2": 0.01}, "Ir": {"Vzz_1e21_V_per_m2": -8.59, "asymmetry": 0.0, "Vzz_axis": "along c (towards a neighbouring Sn)", "isotope": "191Ir", "quadrupole_coupling_size_MHz": 170, "highest_NQR_line_MHz": 84.8}, "Sn1": {"Vzz_1e21_V_per_m2": -16.3, "asymmetry": 0.0}, "Sn2": {"Vzz_1e21_V_per_m2": 27.3, "asymmetry": 0.48}}}, "ground_state": {"method": "r²SCAN", "program": "dft", "energy_above_hull_meV_per_atom": 29, "magnetic_order": "none"}, "notes_on_the_results": {"notes": ["By Löwdin's projections in the DFT code, Ir's d orbitals hold 8.23 electrons, and dxy + dx²−y² − (dxz + dyz)/2 − dz² is −0.08, with z along the axis of Vzz. These counts move charge from anions to cations, so they compare only between sites with like neighbours, and to about 0.03 electron. A positive imbalance makes Vzz more positive, but uneven p orbitals, which aren't counted, often outweigh it.", "The gradient at Ir is less sure than the known error says.", "At La, Sn1 and Sn2, a coarser mesh of k-points may change the gradient by up to a quarter, or by 0.04 × 10²¹ V/m² where it is small.", "At La the asymmetry comes out as 0.00, and 139La's coupling and highest NQR line as 0.045 and 0.01 MHz. Only Vzz is given as a value, and it shows only that the gradient is near zero, since in a metal so small a one may be mostly the k-mesh's noise."]}, "run_times": {"this_property": ["r²SCAN single point with electric field gradients (5 atoms, 3,200 k-points): 4.2 min on 4 vCPUs (Intel Xeon).", "r²SCAN single point with electric field gradients on a coarser k-mesh as a check (5 atoms, 1,600 k-points): 21 s on 4 vCPUs (Intel Xeon).", "r²SCAN single point (5 atoms, 864 k-points): 41 s on 4 vCPUs (Intel Xeon).", "Together these used 21 vCPU-minutes."]}}